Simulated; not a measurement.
{"material": "amorphous WO₃", "defect": "interstitial O", "method": "These results are calculated by density functional theory, in the hybrid HSE06 unless a key names another functional. The film is modelled by 6 periodic cells, with no surface, which were chosen from 7 for a low energy and a wide gap. First the learned potential PET-MAD-S 1.6 quenched them from the melt at about 70 K/ps, with springs to keep hot anions from pairing. r²SCAN then aged each by keeping whichever of over 100 local disturbances lowered it, and r²SCAN+rVV10 relaxed it to zero stress. Plain r²SCAN then relaxed its atoms once more. Each site is a random hollow of a cell. The film only relaxes about the defect, and isn't melted or annealed with it. The search can move the defect by a bond or more, and to another place at each charge. Our plane-wave PAW DFT code relaxed each charge at fixed volume and spin, first in r²SCAN (500 eV) from distorted starts and from the neighbouring charges' structures, and then in HSE06 (450 eV) from the best of those, at Γ. Spin–orbit coupling and zero-point motion are left out. Charged cells have Kumagai and Oba's correction, and vertical levels that of Gake et al., both in our own code, with the film's dielectric constants from perturbation theory in r²SCAN, at Γ in one to three of its cells.", "known_error": "In our tests, mostly on vacancies, H and main-group guests in oxides and nitrides, a site's thermodynamic level in HSE06 moved by 0.05 eV in VASP at the same structures (root mean square), by 0.2 in a cell four times as large, and by 0.2 with 60% more starts, which moved a mean of six sites by 0.1. Most hardly moved, and a few by 1 eV or more. Those starts moved HSE06's vertical levels by 0.4 eV, and formation energies in both HSE06 and r²SCAN by 0.2, apart from two sites in Si₃N₄. Where we compared them, HSE06's gaps of such cells lay from about 1.5 eV under measured ones (SiO₂ and AlN) to about 1 over (Nb₂O₅), so whether a level near an edge is in a real film's gap isn't settled.", "check_against_measurements": "In HSE06, eleven vertical levels in amorphous oxides were 0.9 eV from measured absorption, photoemission and detrapping energies (root mean square), which misses our bar of 0.6, though an absorption also has the attraction that these leave out. The error in a change was 1.2 eV, against 2.1 for predicting none. HSE06's thermodynamic levels in two silicate glasses failed against redox potentials in melts: under 80% of pairs were in order, and changes were worse than predicting none. A melt compensates each charge and these cells don't, and the errors follow the defect's charge, by about 1 eV for each unit.", "definitions": "A level is the Fermi level at which two relaxed charges are equal in energy, whatever barrier lies between them. A vertical level keeps the atoms of its first charge, and has no attraction between electron and hole. Each method's edges are its own highest filled and lowest empty levels of the same cell with nothing added. They can be tail states, and they and the film's own traps can lie on the miscoordinated atoms that a fast quench leaves. U is the level at which a charge gains an electron less that at which it loses one. It is given only at sites where every carrier is on or beside the defect, so its mean needn't be the difference of the mean levels. A carrier counts as spread if under about half of it lies in a sphere of 15 atoms' volume. So small a cell can't hold a shallow, hydrogen-like state. A state with no unpaired electron is spin-restricted. Each method has its own state of each charge, which is the lowest that it found, except that one with a spread carrier has to be 0.7 eV lower to count, and one with a carrier trapped elsewhere 0.5 eV. Charges that weren't tried can be lower, as the film itself can trap further carriers. A bond is any contact within 0.45 Å of the covalent radii's sum that no third atom bridges at over 80°. Formation energies have the Fermi level at the method's own valence edge, and exchange atoms with O₂ molecules. They leave out what the glass itself gained, where undoing the defect shows a gain. An atom's spin or share is that in its Voronoi cell.", "charges_tried": ["+1", "0", "−1", "−2"], "site": "3 of 6", "place_angstrom": [9.97, 13.03, 13.19], "the_host_cells_atoms_by_number_of_bonds_in_r2scan": {"O": {"1": 17, "2": 60, "3": 4}, "W": {"5": 13, "6": 14}}, "structure_before_relaxing_made_from_the_r2scan_host": {"lattice_angstrom": [[13.076, 2.743, 0.456], [2.852, 10.944, 2.184], [0.395, 2.059, 14.539]], "positions_angstrom": {"O1": [8.55, 12.13, 15.22], "O2": [10.51, 5.98, 4.17], "O3": [5.85, 3.83, 6.12], "O4": [2.91, 10.72, 3.11], "O5": [12.76, 9.62, 3.88], "O6": [4.72, 9.64, 12.73], "O7": [7.08, 9.39, 11.33], "O8": [12.87, 6.83, 3.3], "O9": [10.05, 4.89, 6.62], "O10": [13.39, 7.77, 11.85], "O11": [3.62, 7.99, 7.64], "O12": [4.78, 4.95, 12.53], "O13": [14.14, 7.93, 5.31], "O14": [7.73, 2.81, 4.44], "O15": [4.32, 8.75, 2.22], "O16": [5.36, 11.27, 7.78], "O17": [4.28, 4.92, 7.91], "O18": [10.1, 7.51, 7.58], "O19": [7.68, 4.61, 8.01], "O20": [5.98, 8.4, 14.82], "O21": [10.49, 11.22, 4.57], "O22": [10.87, 10.92, 14.27], "O23": [13.02, 7.49, 15.55], "O24": [7.53, 10.27, 8.55], "O25": [6.2, 11.68, 1.29], "O26": [10.71, 8.49, 5.16], "O27": [15.04, 8.64, 7.47], "O28": [14.76, 5.8, 6.96], "O29": [2.77, 11.97, 0.78], "O30": [8.43, 6.86, 5.55], "O31": [8.42, 12.11, 6.99], "O32": [10.35, 10.4, 7.93], "O33": [9.4, 5.57, 13.91], "O34": [11.16, 7.65, 13.64], "O35": [6.84, 6.98, 10.2], "O36": [11.23, 9.99, 1.83], "O37": [4.05, 6.64, 10.38], "O38": [4.61, 10.13, 0.04], "O39": [5.66, 3.57, 2.86], "O40": [11.34, 9.56, 16.38], "O41": [10.44, 7.19, 16.1], "O42": [0.83, 9.67, 4.92], "O43": [7.0, 10.67, 13.68], "O44": [9.21, 9.17, 3.04], "O45": [5.45, 9.0, 9.21], "O46": [8.83, 9.38, 15.59], "O47": [13.3, 12.42, 14.07], "O48": [3.81, 6.3, 5.14], "O49": [15.44, 7.12, 3.03], "O50": [1.76, 12.27, 4.91], "O51": [2.87, 2.23, 1.25], "O52": [5.73, 6.54, 6.66], "O53": [5.84, 4.56, 9.98], "O54": [6.24, 2.3, 8.39], "O55": [7.56, 7.81, 7.87], "O56": [4.88, 6.03, 2.67], "O57": [3.48, 8.89, 4.68], "O58": [11.6, 9.11, 10.33], "O59": [13.94, 6.94, 9.09], "O60": [14.42, 9.64, 10.0], "O61": [1.92, 9.33, 0.82], "O62": [5.92, 7.24, 12.45], "O63": [7.08, 13.35, 13.02], "O64": [12.45, 8.51, 8.16], "O65": [5.74, 9.25, 6.57], "O66": [8.31, 8.07, 13.43], "O67": [9.14, 8.62, 9.79], "O68": [13.09, 9.58, 13.94], "O69": [2.41, 6.97, 3.1], "O70": [7.97, 9.53, 5.87], "O71": [7.37, 4.7, 1.19], "O72": [2.16, 5.14, 13.46], "O73": [14.06, 10.79, 16.21], "O74": [3.77, 3.1, 4.56], "O75": [3.19, 10.45, 9.34], "O76": [5.96, 7.81, 4.36], "O77": [6.43, 11.79, 5.38], "O78": [2.98, 10.42, 6.64], "O79": [14.33, 4.87, 4.31], "O80": [12.19, 6.49, 6.43], "O81": [4.96, 5.92, 14.9], "W82": [13.32, 8.36, 10.1], "W83": [6.05, 2.9, 4.58], "W84": [6.25, 8.97, 13.02], "W85": [6.11, 3.97, 8.11], "W86": [6.86, 12.35, 14.35], "W87": [5.43, 5.96, 11.06], "W88": [10.3, 6.44, 6.01], "W89": [4.3, 7.65, 3.67], "W90": [3.29, 2.5, -0.5], "W91": [7.25, 8.71, 9.65], "W92": [13.79, 7.16, 7.08], "W93": [2.29, 10.52, 4.94], "W94": [5.59, 4.89, 1.45], "W95": [12.93, 7.74, 13.76], "W96": [9.77, 10.81, 15.77], "W97": [3.7, 6.34, 6.94], "W98": [1.13, 5.73, 3.07], "W99": [10.63, 8.91, 8.68], "W100": [15.82, 5.36, 3.66], "W101": [10.87, 9.71, 3.89], "W102": [6.96, 7.74, 6.19], "W103": [11.5, 5.9, 2.62], "W104": [9.32, 7.13, 14.56], "W105": [7.03, 10.77, 6.8], "W106": [12.69, 11.17, 15.01], "W107": [3.22, 10.26, 1.34], "W108": [4.17, 9.89, 8.09], "O109": [9.97, 13.03, 13.19]}}, "gap_in_hse06_ev": 3.6, "gap_in_r2scan_ev": 2.44, "levels": [{"charges": "+1/0", "above_valence_edge_in_hse06_ev": 1.82, "below_conduction_edge_in_hse06_ev": 1.78, "above_valence_edge_in_r2scan_ev": 0.94}, {"charges": "0/−1", "above_valence_edge_in_hse06_ev": 2.43, "below_conduction_edge_in_hse06_ev": 1.16, "above_valence_edge_in_r2scan_ev": 1.19, "notes_on_hse06": ["Here neither charge is the lowest anywhere in the gap."]}, {"charges": "−1/−2", "above_valence_edge_in_hse06_ev": 1.01, "below_conduction_edge_in_hse06_ev": 2.58, "above_valence_edge_in_r2scan_ev": 0.21}, {"charges": "0/−2", "above_valence_edge_in_hse06_ev": 1.72, "below_conduction_edge_in_hse06_ev": 1.87, "above_valence_edge_in_r2scan_ev": 0.7}, {"charges": "+1/−2", "above_valence_edge_in_hse06_ev": 1.76, "below_conduction_edge_in_hse06_ev": 1.84, "above_valence_edge_in_r2scan_ev": 0.78}], "vertical_levels": [{"from_charge": "+1", "to_charge": "0", "above_valence_edge_in_hse06_ev": 3.49, "below_conduction_edge_in_hse06_ev": 0.11}, {"from_charge": "0", "to_charge": "+1", "above_valence_edge_in_hse06_ev": 0.2, "below_conduction_edge_in_hse06_ev": 3.4}, {"from_charge": "−1", "to_charge": "−2", "above_valence_edge_in_hse06_ev": 2.73, "below_conduction_edge_in_hse06_ev": 0.87}, {"from_charge": "−2", "to_charge": "−1", "above_valence_edge_in_hse06_ev": -0.14, "below_conduction_edge_in_hse06_ev": 3.74, "notes_on_hse06": ["Here it lies within the valence band."]}], "u_by_charge_in_hse06_ev": {"0": 0.62, "−1": -1.42}, "states_in_hse06": [{"charge": "+1", "unpaired_electrons": 1, "carriers": "on or beside the defect", "lowest_of_the_charges_tried_at_fermi_levels": "below 1.76 eV", "formation_energy_in_hse06_ev": -1.01, "formation_energy_in_r2scan_ev": -0.26, "correction_included_in_hse06_ev": 0.17, "bonds_of_the_added_O": "O at 1.29, W at 2.04 Å", "O_atoms_that_moved_over_1.2_angstrom_and_may_have_moved_the_defect": 2, "new_bonds_between_anions": ["O19–O109 at 1.29 Å"], "atoms_with_most_spin": [{"atom": "O19", "spin": 0.54, "from_the_added_atom_angstrom": 1.3, "bonds": "O at 1.29, W at 2.06 Å"}, {"atom": "O109", "spin": 0.5}], "unpaired_electrons_tried_in_either_method": [1, 3], "starts": {"HSE06": 1, "r²SCAN": 28}, "largest_force_ev_per_angstrom": 0.019, "relaxed_positions_of_atoms_that_moved_over_0.15_angstrom": {"O1": [8.65, 12.15, 15.01], "O9": [9.89, 5.19, 6.87], "O17": [4.39, 4.76, 7.92], "O18": [10.11, 7.87, 7.45], "O19": [7.9, 3.27, 7.49], "O22": [11.01, 10.87, 14.26], "O25": [6.4, 11.7, 1.3], "O26": [10.65, 8.51, 5.01], "O27": [15.16, 8.47, 7.58], "O32": [10.48, 10.65, 8.17], "O38": [4.66, 10.2, 0.18], "O40": [11.31, 9.61, 16.53], "O44": [9.21, 9.35, 2.91], "O47": [13.47, 12.39, 14.07], "O54": [5.5, 2.22, 8.46], "W85": [6.0, 3.76, 8.1], "W88": [10.29, 6.6, 6.04], "W99": [10.68, 9.08, 8.73], "O109": [10.81, 14.67, 10.87]}}, {"charge": "0", "unpaired_electrons": 0, "carriers": "on or beside the defect", "formation_energy_in_hse06_ev": 0.81, "formation_energy_in_r2scan_ev": 0.68, "bonds_of_the_added_O": "O at 1.42, W at 1.89 Å", "O_atoms_that_moved_over_1.2_angstrom_and_may_have_moved_the_defect": 1, "new_bonds_between_anions": ["O54–O109 at 1.42 Å"], "other_minima": [{"uncorrected_energy_over_this_in_hse06_ev": 0.1, "unpaired_electrons": 0}, {"uncorrected_energy_over_this_in_hse06_ev": 0.87, "unpaired_electrons": 0}], "unpaired_electrons_tried_in_either_method": [0, 2], "starts": {"HSE06": 3, "r²SCAN": 30}, "largest_force_ev_per_angstrom": 0.032, "relaxed_positions_of_atoms_that_moved_over_0.15_angstrom": {"O1": [8.6, 12.18, 15.07], "O4": [2.76, 10.65, 3.1], "O17": [4.47, 4.89, 7.96], "O18": [10.11, 7.65, 7.5], "O27": [15.17, 8.46, 7.53], "O39": [5.79, 3.68, 2.93], "O44": [9.2, 9.3, 2.95], "O54": [6.35, 1.98, 7.8], "O63": [6.93, 13.39, 13.0], "W85": [6.11, 3.82, 8.17], "O109": [9.25, 13.2, 11.38]}}, {"charge": "−1", "unpaired_electrons": 1, "carriers": "on or beside the defect", "formation_energy_in_hse06_ev": 3.24, "formation_energy_in_r2scan_ev": 1.87, "correction_included_in_hse06_ev": -0.03, "bonds_of_the_added_O": "W at 1.69 Å", "O_atoms_that_moved_over_1.2_angstrom_and_may_have_moved_the_defect": 3, "atoms_with_most_spin": [{"atom": "O74", "spin": 0.69, "from_the_added_atom_angstrom": 4.8, "bonds": "W at 1.88, W at 2.42 Å"}, {"atom": "O39", "spin": 0.31, "from_the_added_atom_angstrom": 5.9, "bonds": "W at 2.06, W at 2.11, W at 2.27 Å"}], "unpaired_electrons_tried_in_either_method": [1], "starts": {"HSE06": 1, "r²SCAN": 33}, "largest_force_ev_per_angstrom": 0.046, "relaxed_positions_of_atoms_that_moved_over_0.15_angstrom": {"O3": [6.48, 4.69, 3.46], "O4": [2.69, 10.6, 3.06], "O6": [4.77, 9.36, 13.06], "O12": [4.94, 4.92, 12.6], "O14": [7.76, 2.53, 4.35], "O19": [7.75, 4.51, 8.16], "O20": [6.21, 8.2, 15.03], "O30": [8.45, 7.01, 5.56], "O31": [8.3, 12.3, 7.06], "O33": [9.55, 5.36, 13.84], "O34": [11.24, 7.51, 13.57], "O37": [4.09, 6.68, 10.59], "O39": [5.0, 3.02, 2.76], "O40": [11.22, 9.45, 16.43], "O42": [0.8, 9.66, 5.1], "O43": [6.99, 10.6, 13.82], "O46": [8.67, 9.43, 15.79], "O51": [2.75, 2.13, 1.23], "O54": [6.06, 3.77, 6.16], "O56": [4.57, 6.0, 2.57], "O61": [1.92, 9.37, 0.65], "O62": [6.12, 7.14, 12.56], "O66": [8.46, 7.96, 13.59], "O70": [8.06, 9.65, 6.02], "O71": [7.29, 4.21, 1.09], "O72": [2.32, 5.24, 13.46], "O74": [3.79, 3.35, 4.5], "W83": [6.2, 3.12, 4.49], "W84": [6.34, 8.82, 13.28], "W94": [5.6, 4.72, 1.75], "W104": [9.23, 6.79, 14.68], "W105": [7.15, 10.9, 6.93], "O109": [9.05, 13.23, 10.67]}}, {"charge": "−2", "unpaired_electrons": 0, "lowest_of_the_charges_tried_at_fermi_levels": "above 1.76 eV", "formation_energy_in_hse06_ev": 4.25, "formation_energy_in_r2scan_ev": 2.08, "correction_included_in_hse06_ev": 0.02, "bonds_of_the_added_O": "W at 1.69 Å", "O_atoms_that_moved_over_1.2_angstrom_and_may_have_moved_the_defect": 3, "unpaired_electrons_tried_in_either_method": [0, 2], "starts": {"HSE06": 2, "r²SCAN": 20}, "largest_force_ev_per_angstrom": 0.023, "relaxed_positions_of_atoms_that_moved_over_0.15_angstrom": {"O3": [6.43, 4.79, 3.5], "O4": [2.69, 10.61, 3.03], "O6": [4.74, 9.43, 13.06], "O12": [4.96, 4.91, 12.59], "O14": [7.68, 2.58, 4.3], "O20": [6.22, 8.23, 14.99], "O31": [8.31, 12.27, 7.01], "O33": [9.55, 5.4, 13.83], "O34": [11.28, 7.54, 13.57], "O37": [4.05, 6.65, 10.6], "O39": [5.19, 3.01, 2.58], "O42": [0.82, 9.65, 5.07], "O46": [8.73, 9.39, 15.74], "O54": [6.0, 3.76, 6.13], "O56": [4.55, 6.02, 2.51], "O61": [1.93, 9.38, 0.61], "O62": [6.07, 7.19, 12.54], "O66": [8.47, 7.98, 13.53], "O70": [8.06, 9.63, 5.99], "O71": [7.33, 4.29, 1.1], "O72": [2.32, 5.22, 13.48], "O74": [3.77, 3.25, 4.6], "O76": [5.92, 7.81, 4.22], "W83": [6.11, 3.16, 4.43], "W84": [6.31, 8.85, 13.28], "W91": [7.22, 8.75, 9.79], "W94": [5.62, 4.7, 1.75], "W104": [9.25, 6.85, 14.65], "W105": [7.16, 10.89, 6.9], "O109": [9.04, 13.25, 10.65]}}]}